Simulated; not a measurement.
{"formula": "Cs2MnTe2", "space_group": "Ibam", "property": "band gap", "method": {"name": "HSE06, without phonons or spin–orbit coupling, but for the values that name the coupling", "program": "dft", "known_error": "In our tests on eight chalcogenides of divalent manganese, HSE06 missed the measured gap by 0.3 eV on average, and was about 1 eV too narrow in the one oxide."}, "notes": ["Excitations within a partly filled d shell can absorb light far below this gap.", "That is with the moments along c, and is only an estimate, since a magnet's band edges may be other states in the two methods.", "Coordinates of k are in the reciprocal axes of the conventional cell.", "The remaining notes are on the crystal's structure and ground state.", "r²SCAN+rVV10 can choose the wrong magnetic order, or give one to a crystal that really has none."], "values": {"band_gap_eV": 3.16, "gap_type": "indirect", "valence_top_at": "zone-boundary point k = (0, 0.5, 0.5)", "conduction_bottom_at": "Γ", "least_direct_gap_eV": 3.35, "least_direct_gap_at": "Γ", "band_gap_with_spin_orbit_eV": 3.03}, "structure": {"cell": {"a": 7.918, "b": 15.237, "c": 7.089}, "sites": [["Cs", "8j", 0.1684, 0.3541, 0], ["Mn", "4a", 0, 0, 0.25], ["Te", "8j", 0.1826, 0.1002, 0]], "relaxed_in": "r²SCAN+rVV10", "starting_structure": "a measured one from the Crystallography Open Database"}, "ground_state": {"method": "r²SCAN+rVV10", "program": "dft", "energy_above_hull_meV_per_atom": 0, "band_gap_eV": 2.49, "band_gap_with_spin_orbit_eV": 2.35, "magnetic_order": "antiferromagnetic"}, "notes_on_the_results": {"notes": ["The gap with spin–orbit coupling is HSE06's, less the 0.13 eV that the coupling takes from the gap in r²SCAN+rVV10 on this structure."]}, "run_times": {"this_property": ["HSE06 single point with band energies (10 atoms, 16 k-points, bands at 4 k-points, spin-polarised): 62 s on 16 vCPUs (AMD EPYC)."]}}